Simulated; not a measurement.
{"formula": "CaYCu2", "space_group": "Fm-3m", "property": "orbital make-up of the electronic states", "method": {"name": "r²SCAN, with Löwdin's projections of the states", "program": "our DFT code", "known_error": "In our tests on 61 crystals, our DFT code and VASP agreed within 0.05 eV on a centre and 1 point on a share nine times in ten, but another choice of orbitals often changes a share by 10 to 60% of itself, and typically moves a centre by 0.1 eV, or by 0.3 for an early metal's d and 0.7 for a metal's p."}, "notes": ["Our DFT code projects the states on free atoms' orbitals, made orthogonal by Löwdin's method, and our own script averages over energy, so counts and shares are approximate.", "A shell's centre is the mean energy of the middle 80% of its filled states, over all its element's atoms, and its marks are the means around their 10% and 90% points. Its count includes its share of the bonds, so a formally empty shell has one too.", "Energies are from the Fermi level, and states are counted down to −12 eV, or −17 for Y 4d. A shell may have gaps between its marks, so its centre is a mean and needn't be a level. Weight in a distant band can pull a mark far out, and the centre too.", "Densities of states are of both spins, and are converged to about 5%, except beside narrow peaks and in dips. Those at the Fermi level are averaged over about 0.1 eV, so beside a steep edge they take in its tail.", "The rest of the states lies in shells that aren't named, such as most elements' outer s, or in no orbital, as between the atoms. Most metals' empty p shells aren't projected on, so their neighbours' counts and shares take in part of that weight.", "The empty d shell of Ca is projected on for the shares, and not for the counts.", "The d shells of Ca and Y are wide enough to take in part of the neighbours' states, so their weight in the filled states and at the Fermi level can be too high."], "values": {"filled_shells": {"Y 4d": {"electrons_per_atom": 2.5, "centre_eV": -1.74, "lower_mark_eV": -3.7, "upper_mark_eV": -0.2}, "Cu 3d": {"electrons_per_atom": 9.8, "centre_eV": -2.99, "lower_mark_eV": -3.3, "upper_mark_eV": -2.6}}, "states_at_the_fermi_level_per_eV_per_atom": 0.71, "mean_states_per_eV_per_atom_in_ranges_from_the_fermi_level": {"−1.5 to 0 eV": 0.47, "−0.3 to 0 eV": 0.7, "0 to 0.3 eV": 0.65, "0 to 1.5 eV": 0.66}, "shares_at_the_fermi_level_percent": {"Y 4d": 38, "Ca 3d": 19, "Cu 3d": 7, "the rest": 36}, "states_at_the_fermi_level_per_eV_per_atom_of_its_element": {"Ca 3d": 0.53, "Y 4d": 1.08, "Cu 3d": 0.1}}, "structure": {"cell": {"a": 6.955}, "sites": [["Ca", "4a", 0, 0, 0], ["Y", "4b", 0.5, 0.5, 0.5], ["Cu", "8c", 0.25, 0.25, 0.25]], "relaxed_in": "r²SCAN", "starting_structure": "a calculated one from the Alexandria database"}, "ground_state": {"method": "r²SCAN", "program": "our DFT code", "energy_above_hull_meV_per_atom": 91, "magnetic_order": "none"}, "notes_on_the_results": {"notes": ["Within 1.5 eV of the Fermi level the density of states, per eV and atom and averaged over about 0.1 eV, is highest (1.28) at the upper end of that range. Within 1.5 eV of the Fermi level it is lowest (0.17) at the lower end of that range."]}, "run_times": {"this_property": ["Our DFT code, r²SCAN single point with density of states, 2 runs (4 atoms, 9×9×9 k-mesh, 16×16×16 k-mesh for the density of states): 9 to 15 s each on 4 vCPUs (Intel Xeon).", "Of these, the runs added for the analysis of the shells (methods run: r²SCAN) used 60 vCPU-seconds.", "Of these, the runs added for the analysis of the Fermi level (methods run: r²SCAN) used 36 vCPU-seconds.", "A calculation may also rest on runs that weren't added for it."]}}